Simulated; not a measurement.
{"title": "On bare monoclinic HfO₂(-111), SnCl₄ converts the oxide: one Hf atom leaves with Cl ligands, and the rest of the reagent stays", "sort": "conversion", "process": "A model of a step in thermal atomic layer etching. Materials and reagents are varied systematically, so this pair needn't be a known or workable etch.", "surface": "bare monoclinic HfO₂(-111). The reacting atom is one of the top Hf atoms, chosen for its low coordination. It starts with 6 O as neighbours.", "notation": "Each energy is that of its equation's right side less the left, so it's negative where energy is released. What isn't in square brackets is a gas.", "series": [{"series": "On oxides, SnCl₄ converts the oxide: a metal atom leaves with Cl ligands, and the rest of the reagent stays", "what_changes": "the surface", "here": "bare monoclinic HfO₂(-111)"}, {"series": "On bare monoclinic HfO₂(-111), a reagent converts the oxide: one Hf atom leaves with Cl ligands, and the rest of the reagent stays", "what_changes": "the reagent", "here": "SnCl₄"}, {"series": "On bare monoclinic HfO₂(-111), MCl₄ converts the oxide: one Hf atom leaves with Cl ligands, and the rest of the reagent stays", "what_changes": "the central atom M", "here": "Sn"}], "method": {"slab": "The slab was cut from the bulk crystal, with 3 trilayers, of which the lowest is held. Its back is bare and relaxed. For this record DFT relaxed all but the 36 held atoms of the slab's 108 (Hf₃₆O₇₂), in a periodic cell of 11.87 by 12.09 Å at 114° (1.31 nm²) that is 27.5 Å high.", "dft": "Plane-wave PAW DFT in our DFT code, with a cutoff of 570 eV (around which the plane waves fade out), the Γ point alone, Gaussian smearing of 0.02 eV and a dipole correction. Each gas is one molecule in a box, at the same cutoff. Structures were converged on r²SCAN+rVV10's own forces, to 0.03 eV/Å unless a doubt says otherwise, by our optimiser, in which a learned potential only chooses the next point. Each energy is then a single point with a search for lower electronic states, magnetic ones included. The values in HSE06-D3(BJ), rev-vdW-DF2, RPBE and ωB97M-V are such single points on r²SCAN+rVV10's structures, and not those methods' own minima or saddles. RPBE has no dispersion term, so can put a state that dispersion binds, as it does a large adsorbed molecule, far too high.", "search": "Each changed surface was searched with the potential PET-MAD-S 1.6, learned from r²SCAN without spin, with D3(BJ) added, in 432 relaxations from random starts, short hot dynamics, ligands placed anew and hops of anions. Only forms in which every ligand is whole and bonded to some metal atom or the new centre, and no other metal atom has moved by over 1.6 Å, were counted. Those counts include a deeper search, from new starts and with more moves of anions, for the surface with 1 Sn in place of its Hf atom. Molecules' shapes and spins were searched with the learned potential OrbMol-v2. DFT relaxed the lowest one or few of each, and its own lowest is given. A lower form may exist."}, "known_errors": ["This sort of step hasn't been checked against measurements on surfaces.", "A search with twice the effort and another seed led DFT to a form of one of the changed surfaces over 0.1 eV lower in 11 of 46 repeated cases (by up to 1.33 eV). Those repeats were made without any deeper search. On halides, slabs with 1.5 to 2.1 times the atoms changed 12 cases' energies by 0.076 eV on average (2.1% of their mean size), and by at most 0.22. VASP, on the same structures and where it found the same total moments, changed 26 cases' energies by 0.035 eV on average (1.3% of their mean size), and by at most 0.18. A finer k-mesh changed 24 cases' energies by 0.007 eV on average (0.2% of their mean size), and by at most 0.08.", "With two or more ligands on the atom, one search alone can miss a far lower form. ", "Molecules and crystals passed our check of the changes between like cases, against measured or tabulated enthalpies, which include the vibrations that these energies lack. r²SCAN+rVV10's mean errors, with their shares of the enthalpies' mean size, were 0.17 eV (5%) for 19 sublimations of halides, 0.10 eV (9%) for 13 gaseous dimers and adducts, 0.31 eV (33%) for 9 gas reactions that each exchange two to four F for Cl (half of it from InF₃ alone) and 0.33 eV (35%) for 4 reactions that form gaseous acetylacetonates. In the first two groups its values mostly lie above the enthalpies. On r²SCAN+rVV10's structures the four shares were 4, 8, 50 and 52% in HSE06-D3(BJ); 11, 10, 39 and 46% in rev-vdW-DF2; 43, 42, 41 and 53% in RPBE; 4, 5, 35 and 24% in ωB97M-V.", "Energies are electronic ones, extrapolated to no smearing, with no zero-point, thermal or entropy terms and no spin–orbit coupling. They hold for this slab and coverage, and the slab's size wasn't varied for this case.", "These are differences between minima. No barrier was calculated, nor any decomposition of the ligands, and each gas is the one written molecule, though some would condense or form larger ones.", "A conversion counts from the free reagent and the bare surface, so it includes the binding of all that stays. The merely adsorbed reagent may lie far lower, so a negative value doesn't show that the oxide is etched."], "values": [{"quantity": "energy of the conversion", "definition": "[the starting surface] + SnCl₄ → [the surface with 1 Sn in place of its Hf atom] + HfCl₄", "eV": {"r²SCAN+rVV10": 1.75, "HSE06-D3(BJ)": 1.96, "rev-vdW-DF2": 1.75, "RPBE": 1.67, "ωB97M-V": 2.02}, "agreement": "The 4 methods with dispersion agree on the sign, and span 0.27 eV, or 15% of r²SCAN+rVV10's value. RPBE, without dispersion, has the same sign as r²SCAN+rVV10."}], "states": {"about": "All of these are r²SCAN+rVV10's, unless a key names another method. An atom's number is its place in the cell, and a bonded neighbour is any atom within about 1.3 times the sum of the covalent radii. A slab's gap and edges are those of the whole thin slab at its k-points, surface states and underside included, so they aren't the material's own. Where a molecule has no bound empty level, its LUMO is a state of its box. The dipole is the whole cell's, and is positive where its positive end is on top. Numbers differ from state to state. Positions are those of the reacting atom, its ligands and their bonded neighbours, or of the atoms around a vacancy, with the vacuum along +z.", "each": [{"state": "the starting surface", "formula": "Hf₃₆O₇₂", "bonded_neighbours_Å": {"Hf99": "O106 1.97, O75 1.99, O96 2.11, O78 2.24, O102 2.26, O105 2.26"}, "bonds_that_tie_it_to_the_surface_Å": {"Hf99": [1.97, 1.99, 2.11, 2.24, 2.26, 2.26]}, "bader_charges_e": {"Hf99": 2.69}, "gap_eV": {"r²SCAN+rVV10": 4.56, "HSE06-D3(BJ)": 5.67}, "band_edges_from_the_vacuum_eV": {"r²SCAN+rVV10": {"highest_filled": -6.86, "lowest_empty": -2.3}, "HSE06-D3(BJ)": {"highest_filled": -7.54, "lowest_empty": -1.87}}, "dipole_e_Å": 0.0, "positions_Å": "O75 -0.26 2.71 12.28; O78 -3.05 3.57 12.62; O96 0.09 5.15 13.83; Hf99 -1.19 3.47 13.87; O102 -2.40 1.60 14.22; O105 -2.34 5.36 14.33; O106 0.33 2.60 14.77"}, {"state": "SnCl₄", "formula": "SnCl₄", "bonded_neighbours_Å": {"Sn1": "Cl5 2.30, Cl4 2.30, Cl2 2.30, Cl3 2.30"}, "bader_charges_e": {"Sn1": 2.08, "Cl5": -0.52}}, {"state": "the surface with 1 Sn in place of its Hf atom", "formula": "Hf₃₅SnO₇₂", "bonded_neighbours_Å": {"Sn108": "O105 2.01, O75 2.04, O96 2.12, O78 2.17, O104 2.20, O101 2.22"}, "bonds_that_tie_it_to_the_surface_Å": {"Sn108": [2.01, 2.04, 2.12, 2.17, 2.2, 2.22]}, "bader_charges_e": {"Sn108": 2.52}, "gap_eV": {"r²SCAN+rVV10": 3.68, "HSE06-D3(BJ)": 4.76}, "band_edges_from_the_vacuum_eV": {"r²SCAN+rVV10": {"highest_filled": -6.81, "lowest_empty": -3.13}, "HSE06-D3(BJ)": {"highest_filled": -7.52, "lowest_empty": -2.76}}, "dipole_e_Å": -0.05, "positions_Å": "O75 -0.25 2.65 12.27; O78 -3.03 3.58 12.63; O96 0.06 5.15 13.77; O101 -2.40 1.62 14.21; O104 -2.33 5.32 14.34; O105 0.33 2.64 14.79; Sn108 -1.24 3.48 13.85"}, {"state": "HfCl₄", "formula": "HfCl₄", "bonded_neighbours_Å": {"Hf1": "Cl5 2.30, Cl4 2.30, Cl2 2.30, Cl3 2.30"}, "bader_charges_e": {"Hf1": 2.39, "Cl2": -0.6, "Cl3": -0.6, "Cl4": -0.6, "Cl5": -0.6}, "homo_lumo_gap_eV": {"r²SCAN+rVV10": 5.88, "HSE06-D3(BJ)": 6.82}, "positions_Å": "Hf1 7.74 7.34 7.63; Cl2 6.15 6.39 6.27; Cl3 7.35 9.60 7.80; Cl4 7.63 6.39 9.72; Cl5 9.83 6.98 6.74"}]}, "run_times": ["r²SCAN+rVV10 relaxation in our DFT code, with the learned potential PET-MAD choosing the steps, 2 runs (108 atoms): 40 to 76 s each on 16 vCPUs (AMD EPYC, Intel Xeon).", "r²SCAN+rVV10 single point in our DFT code, with a search for lower electronic states, 2 runs (108 atoms): 88 to 135 s each on 16 vCPUs (AMD EPYC).", "search for low forms with the learned potential PET-MAD and D3(BJ), 3 runs (108 to 111 atoms): 1,664 to 2,570 s each on 16 vCPUs (AMD EPYC, Intel Xeon).", "search for low forms with the learned potential PET-MAD and D3(BJ), 2 runs (108 to 111 atoms): 1,807 to 2,414 s each on 32 vCPUs (AMD EPYC).", "rev-vdW-DF2 single point in our DFT code, with a search for lower electronic states, 2 runs (108 atoms): 42 to 55 s each on 16 vCPUs (AMD EPYC).", "RPBE single point in our DFT code, with a search for lower electronic states, 2 runs (108 atoms): 43 to 159 s each on 16 vCPUs (AMD EPYC, Intel Xeon).", "HSE06-D3(BJ) single point in our DFT code, with a search for lower electronic states (108 atoms): 19 s on one H200.", "ωB97M-V single point in our DFT code, with a search for lower electronic states (108 atoms): 45 s on one H200.", "search for a molecule's low forms with the learned potential OrbMol-v2, 2 runs (5 atoms): 9 to 13 s each on 8 vCPUs (AMD EPYC, Intel Xeon).", "r²SCAN+rVV10 relaxation of a molecule in our DFT code, with the learned potential OrbMol-v2 choosing the steps, 2 runs (5 atoms): 17 to 20 s each on 16 vCPUs (AMD EPYC).", "r²SCAN+rVV10 single point of a molecule in our DFT code, with a search for lower electronic states, 2 runs (5 atoms): 30 to 41 s each on 8 vCPUs (AMD EPYC).", "rev-vdW-DF2 single point of a molecule in our DFT code, with a search for lower electronic states, 2 runs (5 atoms): 20 to 23 s each on 8 vCPUs (AMD EPYC).", "RPBE single point of a molecule in our DFT code, with a search for lower electronic states, 2 runs (5 atoms): 12 s each on 8 vCPUs (AMD EPYC).", "HSE06-D3(BJ) single point of a molecule in our DFT code, with a search for lower electronic states (5 atoms): 11 s on one H200.", "ωB97M-V single point of a molecule in our DFT code, with a search for lower electronic states, 2 runs (5 atoms): 11 to 16 s each on one H200.", "HSE06-D3(BJ) single point in our DFT code, with a search for lower electronic states (108 atoms): 731 s on 16 vCPUs (Intel Xeon 6975P-C).", "ωB97M-V single point in our DFT code, with a search for lower electronic states (108 atoms): 2,638 s on 16 vCPUs (Intel Xeon).", "HSE06-D3(BJ) single point of a molecule in our DFT code, with a search for lower electronic states (5 atoms): 12 s on one H100."]}